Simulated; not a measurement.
{"conductor": "CoSi2 (fluorite)", "boundary": "Σ3 (112)[1-10] symmetric tilt boundary", "disorientation_deg": 60.0, "guest": "Ti in place of Co", "series": ["The resistance that guests add to the Σ3 (112)[1-10] symmetric tilt boundary of CoSi2 (fluorite)", "The resistance that Ti adds to conductors' grain boundaries"], "method": "Landauer transmission at zero bias between two semi-infinite perfect crystals, from plane-wave PAW DFT in our DFT code, in r²SCAN, PBEsol and LAK (the meta-GGA of Lebeda, Aschebrock and Kümmel), all on one structure. The junction's potential comes from a slab of 135 atoms, with about 15 Å or more of each crystal, k-points that span 38 Å or more, a Gaussian smearing of 0.1 eV and no search for lower electronic states. Each crystal's potential comes from a bulk run of its own. The plane waves fade out smoothly around 510 eV in r²SCAN, 390 eV in PBEsol and 570 eV in LAK. The conductance per area, G, is averaged over the electrons' energies at 300 K, with the atoms at rest, and is summed over 570 inequivalent k-points in r²SCAN, which the program refined. With G₁ and G₂ the perfect crystals' ballistic conductances, the specific resistance is 1/G − (1/G₁ + 1/G₂)/2, a formula that takes the arriving electrons' directions to be randomised. 1 fΩ m² is 10⁻¹⁵ Ω m². Those sizes and methods are of the cell with 2.89 guests per nm². The clean boundary has the same cutoffs, in its own repeat.", "structure_found_by": "The clean boundary is flat, ordered and at 0 K. 869 trials on interatomic potentials, ranked by the learned potential PET-MAD, proposed its forms, at the crystal's own composition. r²SCAN relaxed the best in a periodic bicrystal, whose boundaries are about 12 Å apart, and this is the lowest that ended soundly, or the simplest that ties with it. It was then set between two perfect crystals at r²SCAN's lattice, which were held at the offset of that bicrystal's grains, and r²SCAN relaxed the 19 Å between them again, in a slab with about 7 Å or more of each. At 0.96 guests per nm², a learned potential proposed the guest's sites, r²SCAN relaxed 7 of them, and the lowest sound one was taken. Each denser cell starts from that site in a smaller repeat, with no new search, so it needn't be the lowest form at its coverage, and whether it would form wasn't calculated. Every cell was relaxed as a bicrystal with guests at one of its two boundaries, whose grains could part and slide, and then between perfect crystals as the clean one was. The guests are an ordered array, and not a random one. The dilute guest had no moment over 0.1 μB, so no cell has spin.", "tests": "On 15 ordered grain boundaries in 11 conductors, 25 Å of each crystal in the slab changed the resistance by at most 0.5%. Relaxing a region about 10 Å thicker around each of those boundaries changed its resistance by at most 2%. As a second code, SIESTA with TBtrans repeated 200 of our smaller ordered boundaries in PBEsol, on the same structures and by the same formula. Of those, 95 had a guest, and 183 were drawn at random. It gave no result on 2 more. Our DFT code's whole resistance differed from SIESTA's by a median 1.3%, and by at most 20%. In seven null tests, in which the guest was the host's own atom in a shaken supercell, the resistance came within 1.5% of the clean boundary's, and our margin for a real change is twice that. Without the refined run, what the guests add in the main method moved by a median 0.2% of the clean boundary's resistance, and by at most 3%, in 51 cells of 19 cases. A null test at copper's coherent twin was then 3.6% off, so without that run the margin is 7% at a boundary that reflects under a tenth.", "lab_check": "We found no usable measurement of what a known amount of an impurity adds to a boundary's resistance. On elemental metals' clean boundaries this method missed its lab check, as in earlier studies, since real polycrystals resisted up to several times as much.", "the_dilute_site": {"about": "In r²SCAN, PBEsol and RPBE, on r²SCAN's structures, scaled to each method's lattice, at a fixed length and at 0 K. A negative energy favours the boundary over the guest's lowest such site in the bulk. That form was also relaxed in a larger cell, of 324 sites, and these energies count from there. In 20 tests, twice the area moved such an energy by about 0.04 eV on average (3 to 6% of the mean size), and by 0.2 eV at most. The lab check above isn't of these energies.", "sort": "in place of Co", "distance_from_the_boundary's_plane_A": 1.14}, "by_coverage": [{"guests_per_nm2": 0.96, "guests'_spacing_along_their_rows_and_between_those_A": [9.2, 11.3], "doubts": ["Some of these results are doubtful; see the notes after them."], "results": {"r²SCAN": {"specific_resistance_fOhm_m2": 1.78, "conductance_per_fOhm_m2": 0.3319, "perfect_crystal's_ballistic_conductance_per_fOhm_m2": 0.811, "percent_of_channels_reflected": 59.1, "program's_estimate_of_the_k_sum's_error_in_the_conductance_percent": 0.5}, "PBEsol": {"specific_resistance_fOhm_m2": 1.7, "conductance_per_fOhm_m2": 0.342, "perfect_crystal's_ballistic_conductance_per_fOhm_m2": 0.817, "percent_of_channels_reflected": 58.1, "program's_estimate_of_the_k_sum's_error_in_the_conductance_percent": 0.6}, "LAK": {"specific_resistance_fOhm_m2": 1.86, "conductance_per_fOhm_m2": 0.3226, "perfect_crystal's_ballistic_conductance_per_fOhm_m2": 0.806, "percent_of_channels_reflected": 60.0, "program's_estimate_of_the_k_sum's_error_in_the_conductance_percent": 0.6}}, "clean_boundary's_specific_resistance_fOhm_m2": {"r²SCAN": 1.71, "PBEsol": 1.6, "LAK": 1.8}, "added_resistance_fOhm_m2": {"r²SCAN": 0.07, "PBEsol": 0.1, "LAK": 0.05}, "added_as_percent_of_the_clean": {"r²SCAN": 4, "PBEsol": 6, "LAK": 3}, "agreement": "All 3 methods with a value have it raise the resistance, by 3% to 6%.", "in_r²SCAN": {"guest's_neighbours_within_1.25_times_its_shortest_bonds_A": {"Si": [2.42, 2.48, 2.58, 2.58, 2.59, 2.63, 2.71, 2.76], "Co": [2.66, 2.82, 2.99, 3.05]}, "widening_over_the_clean_boundary_A": 0.01, "grains'_slide_from_the_start_A": 0.06, "largest_change_in_a_distance_under_3.5_A_from_the_start_A": 0.16, "guest's_Bader_charge_e": 1.28}, "notes_on_the_results": {"doubts": ["In r²SCAN and PBEsol and LAK this cell or the clean one lacks the second, refined self-consistent run, so their difference is less sure."]}}, {"guests_per_nm2": 2.89, "guests'_spacing_along_their_rows_and_between_those_A": [3.8, 9.2], "doubts": ["Some of these results are doubtful; see the notes after them."], "results": {"r²SCAN": {"specific_resistance_fOhm_m2": 1.93, "conductance_per_fOhm_m2": 0.316, "perfect_crystal's_ballistic_conductance_per_fOhm_m2": 0.812, "percent_of_channels_reflected": 61.1, "program's_estimate_of_the_k_sum's_error_in_the_conductance_percent": 0.5}, "PBEsol": {"specific_resistance_fOhm_m2": 1.88, "conductance_per_fOhm_m2": 0.3219, "perfect_crystal's_ballistic_conductance_per_fOhm_m2": 0.817, "percent_of_channels_reflected": 60.6, "program's_estimate_of_the_k_sum's_error_in_the_conductance_percent": 0.4}, "LAK": {"specific_resistance_fOhm_m2": 1.98, "conductance_per_fOhm_m2": 0.3104, "perfect_crystal's_ballistic_conductance_per_fOhm_m2": 0.807, "percent_of_channels_reflected": 61.5, "program's_estimate_of_the_k_sum's_error_in_the_conductance_percent": 0.5}}, "clean_boundary's_specific_resistance_fOhm_m2": {"r²SCAN": 1.71, "PBEsol": 1.6, "LAK": 1.8}, "added_resistance_fOhm_m2": {"r²SCAN": 0.23, "PBEsol": 0.28, "LAK": 0.18}, "added_as_percent_of_the_clean": {"r²SCAN": 13, "PBEsol": 17, "LAK": 10}, "agreement": "All 3 methods with a value have it raise the resistance, by 10% to 17%.", "in_r²SCAN": {"guest's_neighbours_within_1.25_times_its_shortest_bonds_A": {"Si": [2.43, 2.5, 2.5, 2.52, 2.63, 2.68, 2.68, 2.76], "Co": [2.73, 2.83, 2.83, 3.01]}, "widening_over_the_clean_boundary_A": 0.07, "grains'_slide_from_the_start_A": 0.05, "largest_change_in_a_distance_under_3.5_A_from_the_start_A": 0.39, "guest's_Bader_charge_e": 1.28}, "notes_on_the_results": {"doubts": ["In r²SCAN and PBEsol and LAK this cell or the clean one lacks the second, refined self-consistent run, so their difference is less sure."]}}], "the_boundary": {"about": "In r²SCAN, for the clean boundary in the periodic bicrystal. A bond joins unlike atoms within 2.88 Å. An atom is disturbed if its neighbours lie, as a root mean square, over a tenth of the shortest bond from their places in either grain.", "lattice_constants_A": [5.316, 5.316, 5.316], "energy_J_m2": 0.712, "excess_volume_A3_per_A2": 0.14, "repeat's_area_A2": 34.6, "the_boundary's_plane_is": "no mirror or glide plane", "disturbed_atoms_per_nm2": 43.3, "net_bonds_missing_per_nm2": 2.9, "shortest_distances_A": {"bicrystal": {"Co–Co": 2.41, "Co–Si": 2.22, "Si–Si": 2.42}, "bulk": {"Co–Co": 3.76, "Co–Si": 2.3, "Si–Si": 2.66}}}, "structure_at_2.89_guests_per_nm2": {"guest's_place_among_the_atoms_between_counted_from_0": 29, "repeat_in_the_plane_A": [[3.7587, 0.0, 0.0], [0.0, 9.2068, 0.0]], "lower_crystal": {"fills_the_heights_below_A": 2.689, "vectors_A": [[-3.7587, 0.0, 0.0], [0.0, -9.2068, 0.0], [1.8793, -3.0689, 1.085]], "atoms_A": [["Co", 2.822, -1.177, -0.023], ["Si", 2.822, -0.41, 2.147], ["Si", 2.822, 1.125, 6.487]]}, "atoms_between_A": [["Si", 0.942, 1.115, 3.212], ["Si", 0.942, 5.718, 3.242], ["Co", 0.942, 8.021, 3.233], ["Si", 2.821, 7.252, 4.32], ["Si", 2.821, 2.651, 4.317], ["Co", 2.821, 4.947, 4.318], ["Si", 0.942, 4.178, 5.403], ["Si", 0.941, 8.773, 5.409], ["Co", 0.942, 1.866, 5.383], ["Si", 2.821, 1.105, 6.464], ["Si", 2.82, 5.706, 6.484], ["Co", 2.821, 8.007, 6.507], ["Si", 0.941, 2.639, 7.54], ["Si", 0.941, 7.251, 7.591], ["Co", 0.941, 4.945, 7.59], ["Co", 2.82, 1.881, 8.625], ["Si", 2.82, 8.773, 8.658], ["Si", 2.82, 4.19, 8.666], ["Si", 0.941, 1.081, 9.685], ["Si", 0.94, 5.696, 9.72], ["Co", 0.94, 7.997, 9.824], ["Si", 2.819, 2.557, 10.73], ["Si", 2.82, 7.204, 10.747], ["Co", 2.819, 4.952, 10.952], ["Si", 0.94, 4.07, 11.701], ["Co", 0.94, 1.772, 11.88], ["Si", 0.942, 8.526, 12.057], ["Si", 2.819, 0.926, 12.818], ["Si", 2.818, 6.169, 13.105], ["Ti", 2.819, 3.414, 13.213], ["Co", 0.938, 7.216, 14.108], ["Si", 0.94, 4.955, 14.35], ["Si", 0.937, 0.243, 14.406], ["Co", 2.816, 1.137, 15.186], ["Si", 2.816, 7.945, 15.321], ["Si", 2.813, 3.414, 15.642], ["Si", 0.935, 6.518, 16.419], ["Si", 0.935, 1.882, 16.461], ["Co", 0.933, 4.221, 16.547], ["Co", 2.814, 7.291, 17.498], ["Si", 2.814, 0.371, 17.477], ["Si", 2.813, 5.01, 17.604], ["Si", 0.935, 8.029, 18.619], ["Si", 0.934, 3.419, 18.692], ["Co", 0.935, 1.116, 18.584], ["Si", 2.814, 1.884, 19.705], ["Si", 2.813, 6.521, 19.707], ["Co", 2.813, 4.2, 19.725], ["Si", 0.934, 4.982, 20.803], ["Si", 0.934, 0.376, 20.783], ["Co", 0.934, 7.28, 20.796]], "upper_crystal": {"fills_the_heights_above_A": 21.339, "vectors_A": [[3.7587, 0.0, 0.0], [0.0, 9.2068, 0.0], [-1.8793, 3.0689, 1.085]], "atoms_A": [["Co", 0.934, 10.351, 12.116], ["Si", 0.934, 9.584, 14.286], ["Si", 0.934, 8.049, 18.626]]}}, "run_times": ["r²SCAN relaxation between two leads, in our DFT code (87 atoms): 24 s on one H200.", "r²SCAN relaxation of a bicrystal and its third vector, in our DFT code (198 atoms): 386 s on 32 vCPUs (Intel Xeon).", "r²SCAN relaxation of a bicrystal and its third vector, in our DFT code (198 atoms): 11 s on one H100.", "r²SCAN relaxation between two leads, in our DFT code, 2 runs (87 to 261 atoms): 12 to 29 s each on one H100.", "r²SCAN transmission in our DFT code, 3 runs (135 to 405 atoms): 70 to 385 s each on one H100.", "PBEsol transmission in our DFT code, 2 runs (135 to 405 atoms): 76 to 320 s each on one H100.", "LAK transmission in our DFT code, 3 runs (135 to 405 atoms): 63 to 489 s each on one H100.", "PBEsol transmission in our DFT code (135 atoms): 467 s on 32 vCPUs (AMD EPYC).", "r²SCAN relaxation of a bicrystal and its third vector, in our DFT code, 2 runs (66 atoms): 37 to 90 s each on 16 vCPUs (AMD EPYC)."]}